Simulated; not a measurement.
{"formula": "PbAlPuO6", "space_group": "P-31c", "property": "relaxed structure and formation energy", "method": {"name": "r²SCAN", "program": "dft", "known_error": "On compounds of Pa to Cm in our tests, with or without rVV10, it missed over 50 measured formation enthalpies by 0.07 to 0.08 eV per atom and 147 volumes by 2.2% on average."}, "notes": ["A learned potential took the relaxation's first steps, and DFT finished it. No distortion of lower symmetry was looked for, except any that an order of spins or orbitals brings, so the crystal may be unstable against one.", "The values with spin–orbit coupling rest on a further run, with no atom moved and the spins started along c. All the others leave it out. With Pa to Cm we haven't tested the coupling's effect on the formation energy against measurement, and it can differ much between functionals and between programs.", "The hull is built from a list of measured and predicted phases of these elements, in the same method. Most of those were relaxed by a learned potential and then loosely by DFT, which in a few left the potential's cell as it was.", "In our tests the cohesive energies of Th to Cm missed by up to 1 eV per atom.", "Without spin–orbit coupling, which lowers free atoms of Tl, Pb, Bi and Po, the cohesive energy is too high.", "The density takes Pu's mass number as 244.", "The formation energy is relative to fcc Pb, fcc Al, distorted δ-Pu (not its usual form, antiferromagnetic in r²SCAN, unlike the real metal) and O₂ molecules.", "Our list of phases has no other structure of this formula, so none was compared.", "A partly filled 5f shell has several states in r²SCAN, and a calculation can end in one that is up to 0.1 eV per atom above the lowest, with another gap and another ranking of the magnetic orders.", "The moments on plutonium are the spins alone, without the orbital moment, which opposes the spin and is usually as large or larger. The real moments on plutonium, and their order, may be quite different, or they may vanish.", "Plutonium has no stable isotope, so this crystal is radioactive.", "Its gap is called direct or indirect in the zone of the magnetic cell, which is twice as large as the crystal's primitive cell and folds its bands. r²SCAN puts the filled 5f levels of plutonium too high and the empty ones too low, so the real gap may be much wider than r²SCAN's, as it was by 1.5 to 2 eV in our tests of three dioxides.", "Its band edges weren't searched for again with spin–orbit coupling, so its gap with that may be too wide. Its two gaps alone don't show whether spin–orbit coupling has inverted the bands.", "With spin–orbit coupling a gap in r²SCAN is usually too narrow, unless the bands are inverted, so it needn't be nearer the real one than the gap without.", "r²SCAN can choose the wrong magnetic order, or give one to a crystal that really has none."], "structure": {"cell": {"a": 5.207, "c": 10.811}, "sites": [["Pb", "2b", 0, 0, 0], ["Al", "2c", "1/3", "2/3", 0.25], ["Pu", "2d", "2/3", "1/3", 0.25], ["O", "12i", 0.0121, 0.377, 0.1512]], "relaxed_in": "r²SCAN", "before_relaxation": {"source": "a calculated one from the Alexandria database", "space_group": "P-31c", "cell": {"a": 5.256, "c": 10.927}, "sites": [["Pb", "2b", 0, 0, 0], ["Al", "2c", "1/3", "2/3", 0.25], ["Pu", "2d", "2/3", "1/3", 0.25], ["O", "12i", 0.0118, 0.3769, 0.1512]]}}, "values": {"formation_energy_eV_per_atom": -2.305, "energy_above_hull_meV_per_atom": 130, "cohesive_energy_eV_per_atom": 5.27, "band_gap_eV": 1.25, "gap_is_direct": false, "least_direct_gap_eV": 1.28, "density_g_per_cm3": 7.51, "volume_Å3_per_atom": 14.1, "magnetic_order": "antiferromagnetic", "kind_of_order_is_decided_in_this_method": true, "net_moment_μB_per_formula_unit": 0.0, "formation_energy_with_spin_orbit_eV_per_atom": -2.338, "band_gap_with_spin_orbit_eV": 0.97, "dimensions_of_bonding": 3, "is_polar": false, "nearest_neighbours_Å": {"Al–O": 1.92, "Pu–O": 2.0, "Pb–O": 2.53}, "neighbours": {"Pb": "6 O at 2.53 Å [PbO₆ octahedron, angles 83 to 97°]", "Al": "6 O at 1.92 Å [AlO₆ octahedron, angles 82 to 94°]", "Pu": "6 O at 2.00 Å [PuO₆ octahedron, angles 78 to 95°]", "O": "1 Al at 1.92 Å, 1 Pu at 2.00 Å and 1 Pb at 2.53 Å"}, "shortest_distances_of_other_pairs_Å": {"Al–Pu": 3.01}, "lowest_mixture_of_other_formulas": [{"formula": "PbO2", "space_group": "P4_2/mnm", "share_of_atoms": 0.333, "formation_energy_eV_per_atom": -0.964, "structure_is_from": "the Materials Project"}, {"formula": "PuO2", "space_group": "Fm-3m", "share_of_atoms": 0.333, "formation_energy_eV_per_atom": -3.581, "structure_is_from": "the Materials Project"}, {"formula": "Al2O3", "space_group": "R-3c", "share_of_atoms": 0.278, "formation_energy_eV_per_atom": -3.308, "structure_is_from": "the Materials Project"}, {"formula": "O2", "space_group": "C2/m", "share_of_atoms": 0.056, "formation_energy_eV_per_atom": -0.028, "structure_is_from": "the Materials Project"}], "energy_above_that_mixture_meV_per_atom": 130}, "notes_on_the_results": {"notes": ["The lowest orders that were compared lie within 1 meV per magnetic atom of each other, so in this method the crystal would order only below about 10 K, if at all, unless other pairs of spins couple more strongly.", "Through its 6 O, Pb shares corners with 6 Al and 6 Pu. Through its 6 O, Al shares edges with 3 Pu, and corners with 6 Pb. Through its 6 O, Pu shares edges with 3 Al, and corners with 6 Pb."]}, "run_times": {"relaxation_and_ground_state": ["The learned potential PET-OMat, first guess at the structure, which DFT may not use (18 atoms): 10 s on 4 vCPUs (AMD EPYC).", "r²SCAN single point, 5 runs: from 4 s (18 atoms, 32 k-points, light settings) to 20 s (18 atoms, 32 k-points, spin-polarised, light settings) on 4 vCPUs (AMD EPYC), summing to 72 s.", "r²SCAN single point, 12 runs (spin-polarised): from 8 s to 1.8 min (both of those: 36 atoms, 16 k-points, light settings) on 16 vCPUs, summing to 7.4 min.", "r²SCAN relaxation (18 atoms, 48 k-points, spin-polarised, 4 steps): 32 s on 16 vCPUs (Intel Xeon).", "r²SCAN single point with band energies, 4 runs (36 atoms, spin-polarised): from 33 s (16 k-points, bands at 16 k-points) to 2.9 min (96 k-points, bands at 55 k-points) on 16 vCPUs, summing to 6.4 min.", "r²SCAN+SOC single point with band energies, 2 runs (36 atoms, 16 k-points, bands at 16 k-points): 3.8 to 4.8 min each on 16 vCPUs (AMD EPYC).", "Together these used 6.2 vCPU-hours."]}}